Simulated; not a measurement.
{"formula": "RbNbNiS3", "space_group": "P2_1/m", "property": "plasma frequency and Fermi velocity", "method": {"name": "r²SCAN", "program": "The DFT code and BoltzTraP2 26.3.1", "known_error": "In our tests on 28 metals, its plasma frequencies missed the measured ones by 13% in the median and were mostly too high, most of all in the magnets Fe and FeSn, at 1.7 and 2.6 times the measured."}, "notes": ["BoltzTraP2 interpolated the bands from 4374 irreducible k-points. The sums over the Fermi surface are at 300 K, without spin–orbit coupling. The plasma frequency is Drude's, unscreened. All electrons are taken to have one mean free path λ, which isn't calculated. Correlations that make electrons heavier are left out."], "caution": "Some of these results are doubtful; see the notes after them.", "structure": {"cell": {"a": 8.667, "b": 3.562, "c": 9.335, "beta": 116}, "sites": [["Rb", "2e", 0.2619, 0.25, 0.2432], ["Ni", "2e", 0.4096, 0.25, 0.8896], ["Nb", "2e", 0.7987, 0.25, 0.3265], ["S", "2e", 0.3818, 0.25, 0.641], ["S", "2e", 0.7056, 0.25, 0.0456], ["S", "2e", 0.9757, 0.25, 0.6383]], "relaxed_in": "r²SCAN", "starting_structure": "a calculated one from the Open Quantum Materials Database"}, "values": {"plasma_frequency_eV": 0.43, "rms_fermi_velocity_1e5_m_per_s": 1.69, "resistivity_times_mean_free_path_1e-16_ohm_m2": 548, "lowest_plasma_frequency_eV": 0.15, "highest_plasma_frequency_eV": 0.65, "resistivity_times_mean_free_path_along_best_axis_1e-16_ohm_m2": 258, "resistivity_times_mean_free_path_along_worst_axis_1e-16_ohm_m2": null}, "ground_state": {"method": "r²SCAN", "program": "dft", "energy_above_hull_meV_per_atom": 1, "magnetic_order": "none"}, "notes_on_the_results": {"notes": ["The plasma frequency is 0.65 eV along b, 0.34 along [101] and 0.15 at 4° from [10−1], with a root mean square of 0.43. On their own k-mesh, these sums have 0.053 states per eV and atom at the Fermi level.", "The resistivity times λ is 258 × 10⁻¹⁶ Ω m² along b, 738 along [101] and 3900 at 5° from [10−1], with a harmonic mean of 548. A product of over 999 isn't given as a value, since it is only rough, and the k-mesh's noise can make it far too low.", "A plasma frequency under 0.2 eV may be mostly the k-mesh's noise.", "In this method it has few carriers, whose number rests on a slight overlap of the bands, so these figures are only rough.", "The remaining notes are on the crystal's structure and ground state.", "The ground state's bands, in r²SCAN, touch or overlap only slightly, and that functional can close a real gap."]}, "run_times": {"this_property": ["r²SCAN single point with band energies, 11 runs (12 atoms, 180 k-points): from 21 s (bands at 320 k-points) to 65 s (bands at 1,458 k-points) on 16 vCPUs (Intel Xeon), summing to 7.2 min.", "BoltzTraP2, band interpolation and Boltzmann transport, 4 runs (12 atoms, 3 bands): from 2 s (80 irreducible k-points) to 13 s (1,616 irreducible k-points) on 4 vCPUs (AMD EPYC), summing to 21 s.", "BoltzTraP2, band interpolation and Boltzmann transport (12 atoms, 3 bands, 4,374 irreducible k-points): 39 s on 32 vCPUs (Intel Xeon).", "Together these used 2.3 vCPU-hours."]}}